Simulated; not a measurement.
{"material": "amorphous Al₆₂Ta₃₁Zr₇ oxide", "family": "optical oxide films and glasses", "design": {"base": "Al", "second": "Zr", "second_percent": 7, "third": "Ta", "third_percent": 31, "fourth": null, "fourth_percent": 0}, "nominal_atomic_percent": {"Al": 21.79, "O": 64.85, "Ta": 10.9, "Zr": 2.46}, "method": "One cell of this glass, which learned potentials quenched from the melt and DFT then relaxed. One cell's values scatter about the glass's. Springs kept the hot anions from pairing. So fast a quench leaves more disorder than a real glass has, and the composition may really crystallise or unmix. VASP then calculated the cells in r²SCAN+rVV10 at one k-point, without spin. A cell counts as relaxed if no force is over 0.15 eV/Å. A learned potential proposes how the ions follow a strain or a field, and directions in which it slides are pinned. That can leave one cell's modulus a fifth too high. The moduli are Voigt's averages, an upper bound. Neighbours are counted within 1.32 times the cation's usual distance to its three nearest anions, and their means are over the cations. The mean bond length averages each kind of bond's median. The formation energy is from the elements' crystals and molecules, whose runs had their own cutoff and k-meshes, with no correction. The electrons' responses are plain r²SCAN's. The spectrum is of independent electrons on a finer mesh, with the empty bands raised by HSE06's shift. Tauc's line is fitted where α is 30,000 to 200,000 per cm, and no gap is given where it ends well below the cells' lowest transitions. The index is at 633 nm, from ε∞ in a finite field, with that spectrum's dispersion.", "check_against_measurements": {"summary": "Against measurements on dense films and bulk glasses of oxides and oxynitrides, this method's mean error, and its root-mean-square error in a change, were: density 1% low and 5% (45 cases); Young's modulus 18% low and 21% (29 cases); index 1% high and 3% (34 cases); dielectric constant κ 3% low and 37% (76 cases); Tauc gap 13% low and 23% (31 cases, and 1 with no value). Over amorphous materials of all sorts, they were 1% high and 2% for 50 bond lengths, and 1% high and 13% for 53 coordination numbers. No formation energy or thermal conductivity was compared.", "properties": {"density": {"bar": "met", "least_change_taken_as_resolved": "12%"}, "Young's modulus": {"bar": "missed, with an error in a change of 21% (23% among films), against a bar of 11% and 64% for predicting no change", "least_change_taken_as_resolved": "26%"}, "refractive index": {"bar": "missed, with an error in a change of 4.1% among films, against a bar of 3.5% and 19% for predicting no change", "least_change_taken_as_resolved": "7%"}, "dielectric constant κ": {"bar": "missed, with an error in a change of 37% (45% among films), against a bar of 15% and 90% for predicting no change", "least_change_taken_as_resolved": "57%"}, "Tauc gap": {"bar": "missed, with an error in a change of 23%, against a bar of 9% and 39% for predicting no change", "least_change_taken_as_resolved": "26%"}, "mean bond length": {"bar": "missed, with an error in a change of 2.7% among films, against a bar of 2% and 22% for predicting no change", "least_change_taken_as_resolved": "4%"}, "mean coordination number": {"bar": "missed, with an error in a change of 13% (15% among films), against a bar of 10% and 69% for predicting no change", "least_change_taken_as_resolved": "17%"}}}, "atoms_in_the_cell": {"Al": 23, "O": 66, "Ta": 11, "Zr": 2}, "density_g_per_cm3": 5.272, "youngs_modulus_gpa": 115.952, "mean_coordination": 5.139, "mean_bond_length_angstrom": 1.883, "formation_energy_ev_per_atom": -3.156, "bulk_modulus_gpa": 88.376, "shear_modulus_gpa": 45.247, "failures": [], "structure_from_the_learned_potential": {"cubic_cell_side_angstrom": 10.689, "positions_angstrom": {"Al": [[4.176, 0.884, 9.784], [1.143, 0.629, 7.689], [6.517, 5.817, 6.608], [2.013, 0.287, 5.226], [2.369, 7.978, 3.667], [7.447, 4.338, 1.795], [10.247, 3.487, 2.786], [4.159, 10.31, 3.554], [8.428, 1.272, 6.69], [9.869, 4.933, 10.466], [1.204, 0.075, 2.526], [3.198, 5.515, 7.129], [5.4, 0.483, 5.779], [0.876, 8.129, 6.373], [4.056, 7.902, 6.174], [6.632, 9.632, 2.949], [9.588, 10.33, 9.228], [9.077, 7.053, 7.325], [1.389, 6.8, 8.9], [5.58, 3.118, 7.531], [8.7, 4.465, 5.002], [8.388, 3.924, 7.773], [2.06, 10.008, 10.011]], "O": [[7.528, 2.23, 8.343], [7.103, 8.367, 0.805], [7.244, 7.472, 6.811], [1.279, 9.71, 1.043], [8.582, 4.044, 3.111], [8.493, 3.013, 6.239], [1.3, 9.894, 6.479], [8.964, 0.987, 10.307], [5.872, 10.566, 4.212], [2.363, 9.758, 3.487], [6.293, 5.649, 1.745], [3.406, 2.994, 4.077], [9.858, 7.54, 1.878], [2.812, 0.383, 8.634], [2.197, 4.687, 5.891], [2.51, 7.367, 6.944], [3.675, 2.21, 0.216], [8.467, 6.893, 9.068], [1.921, 7.22, 2.15], [5.616, 8.415, 9.065], [9.841, 8.851, 10.395], [4.781, 6.308, 6.611], [8.518, 5.574, 0.683], [4.101, 7.226, 0.709], [3.86, 8.022, 4.487], [2.535, 5.497, 8.832], [1.351, 3.615, 2.968], [0.92, 7.668, 4.614], [0.143, 7.2, 7.746], [9.046, 6.201, 4.298], [8.699, 0.723, 5.016], [10.433, 9.836, 3.185], [1.565, 1.795, 6.351], [8.042, 8.872, 3.677], [7.535, 0.189, 2.083], [10.443, 3.768, 4.718], [3.633, 10.151, 0.059], [9.872, 0.713, 7.663], [4.316, 5.277, 3.371], [9.579, 3.835, 9.143], [1.637, 2.994, 9.46], [6.067, 3.224, 2.843], [9.634, 8.255, 5.967], [4.996, 9.326, 6.629], [5.479, 2.407, 5.889], [6.68, 4.866, 5.091], [3.991, 3.968, 7.694], [3.013, 4.295, 1.106], [6.846, 0.235, 6.854], [0.322, 6.297, 10.348], [1.367, 1.5, 1.267], [3.722, 0.353, 5.215], [9.822, 1.779, 2.471], [3.798, 1.021, 2.483], [5.028, 2.274, 8.987], [1.818, 8.248, 9.799], [5.061, 9.251, 2.319], [0.599, 0.213, 9.475], [7.244, 3.096, 0.509], [1.336, 1.271, 3.921], [10.43, 3.768, 0.959], [6.649, 4.514, 7.805], [8.157, 9.562, 8.601], [8.773, 5.404, 6.729], [4.889, 4.814, 10.32], [5.912, 0.271, 10.235]], "Ta": [[4.493, 5.582, 1.423], [6.621, 9.061, 7.675], [0.777, 7.888, 0.869], [2.815, 2.519, 2.061], [8.547, 7.468, 0.146], [9.614, 7.871, 4.068], [3.515, 3.763, 9.618], [1.562, 3.224, 4.96], [8.974, 0.376, 3.266], [7.199, 1.656, 10.102], [5.209, 3.831, 4.264]], "Zr": [[0.132, 2.237, 10.387], [5.127, 8.878, 0.316]]}}, "structure_relaxed_by_dft": {"cubic_cell_side_angstrom": 10.663, "positions_angstrom": {"Al": [[4.178, 0.864, 9.753], [1.134, 0.628, 7.672], [6.515, 5.815, 6.596], [2.008, 0.278, 5.201], [2.365, 7.944, 3.676], [7.428, 4.368, 1.777], [10.219, 3.477, 2.773], [4.143, 10.238, 3.572], [8.41, 1.277, 6.667], [9.868, 4.942, 10.432], [1.188, 0.064, 2.517], [3.219, 5.465, 7.119], [5.396, 0.477, 5.761], [0.838, 8.12, 6.355], [4.03, 7.893, 6.215], [6.599, 9.592, 2.884], [9.565, 10.305, 9.216], [9.042, 7.057, 7.308], [1.448, 6.811, 8.81], [5.627, 3.083, 7.522], [8.662, 4.46, 4.977], [8.377, 3.933, 7.757], [2.055, 9.993, 10.002]], "O": [[7.495, 2.234, 8.319], [7.086, 8.413, 0.838], [7.221, 7.473, 6.789], [1.293, 9.659, 1.048], [8.541, 4.021, 3.097], [8.474, 3.019, 6.223], [1.292, 9.868, 6.462], [8.937, 0.989, 10.277], [5.865, 10.483, 4.207], [2.335, 9.724, 3.503], [6.291, 5.699, 1.754], [3.399, 2.99, 4.077], [9.854, 7.518, 1.867], [2.81, 0.381, 8.616], [2.195, 4.685, 5.89], [2.483, 7.342, 6.99], [3.677, 2.188, 0.222], [8.442, 6.879, 9.046], [1.935, 7.174, 2.165], [5.594, 8.302, 9.05], [9.835, 8.825, 10.377], [4.769, 6.296, 6.603], [8.519, 5.58, 0.687], [4.048, 7.191, 0.663], [3.841, 8.036, 4.525], [2.569, 5.468, 8.823], [1.356, 3.592, 2.957], [0.908, 7.639, 4.61], [0.125, 7.194, 7.727], [8.999, 6.189, 4.262], [8.673, 0.757, 4.985], [10.395, 9.825, 3.177], [1.553, 1.781, 6.329], [8.032, 8.878, 3.618], [7.457, 0.235, 2.04], [10.405, 3.771, 4.69], [3.624, 10.136, 0.08], [9.844, 0.706, 7.645], [4.303, 5.315, 3.403], [9.553, 3.838, 9.119], [1.644, 2.976, 9.45], [5.993, 3.255, 2.795], [9.591, 8.257, 5.946], [4.957, 9.325, 6.673], [5.494, 2.389, 5.871], [6.665, 4.868, 5.075], [4.025, 3.934, 7.662], [3.017, 4.28, 1.14], [6.845, 0.235, 6.839], [0.372, 6.274, 10.287], [1.372, 1.47, 1.252], [3.716, 0.346, 5.212], [9.797, 1.768, 2.426], [3.805, 0.985, 2.499], [5.038, 2.273, 8.991], [1.827, 8.244, 9.751], [5.009, 9.18, 2.314], [0.596, 0.212, 9.458], [7.241, 3.112, 0.501], [1.349, 1.278, 3.894], [10.418, 3.781, 0.959], [6.641, 4.518, 7.795], [8.137, 9.52, 8.62], [8.735, 5.414, 6.698], [4.906, 4.774, 10.329], [5.904, 0.216, 10.135]], "Ta": [[4.478, 5.578, 1.438], [6.594, 9.043, 7.685], [0.806, 7.831, 0.851], [2.827, 2.484, 2.06], [8.51, 7.476, 0.149], [9.588, 7.857, 4.039], [3.531, 3.742, 9.586], [1.552, 3.219, 4.946], [8.914, 0.382, 3.234], [7.164, 1.651, 10.088], [5.183, 3.84, 4.264]], "Zr": [[0.129, 2.231, 10.381], [5.096, 8.835, 0.299]]}}, "run_times": ["melt and quench on the learned potential PET-MAD-S 1.6 (with VASP's single points, to correct its pressure), 6 runs (97 to 102 atoms): 6,745 to 8,359 s each on 4 vCPUs (AMD EPYC).", "r²SCAN+rVV10 relaxation in VASP, 6 runs (97 to 102 atoms): 188 to 1,429 s each on 16 vCPUs (AMD EPYC, Intel Xeon).", "r²SCAN response to a field in VASP, 4 runs (97 to 100 atoms): 1,382 to 2,753 s each on 16 vCPUs (AMD EPYC).", "r²SCAN+rVV10 force constants in VASP, 4 runs (97 to 100 atoms): 483 to 793 s each on 16 vCPUs (AMD EPYC).", "r²SCAN+rVV10 elastic constants in VASP, 6 runs (97 to 102 atoms): 790 to 1,175 s each on 16 vCPUs (AMD EPYC, Intel Xeon).", "HSE06 levels in VASP, 4 runs (97 to 100 atoms): 114 to 159 s each on 16 vCPUs (Intel Xeon).", "r²SCAN optical spectrum in VASP, 4 runs (97 to 100 atoms): 430 to 544 s each on 16 vCPUs (AMD EPYC, Intel Xeon)."]}